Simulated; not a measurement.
{"formula": "TlAuSe", "space_group": "Imma", "property": "orbital make-up of the electronic states", "method": {"name": "r²SCAN+rVV10, with Löwdin's projections of the states", "program": "our DFT code", "known_error": "In our tests on 61 crystals, our DFT code and VASP agreed within 0.05 eV on a centre and 1 point on a share nine times in ten, but another choice of orbitals often changes a share by 10 to 60% of itself, and typically moves a centre by 0.1 eV, or by 0.3 for an early metal's d and 0.7 for a metal's p."}, "notes": ["Our DFT code projects the states on free atoms' orbitals, made orthogonal by Löwdin's method, and our own script averages over energy, so counts and shares are approximate.", "A shell's centre is the mean energy of the middle 80% of its filled states, over all its element's atoms, and its marks are the means around their 10% and 90% points. Its count includes its share of the bonds, so a formally empty shell has one too.", "Energies are from the Fermi level, and states are counted down to −12 eV, or −17 for Tl 6s, Tl 6p and Se 4p. A shell may have gaps between its marks, so its centre is a mean and needn't be a level. Weight in a distant band can pull a mark far out, and the centre too.", "Densities of states are of both spins, and are converged to about 5%, except beside narrow peaks and in dips. Those at the Fermi level are averaged over about 0.1 eV, so beside a steep edge they take in its tail.", "The rest of the states lies in shells that aren't named, such as most elements' outer s, or in no orbital, as between the atoms. Most metals' empty p shells aren't projected on, so their neighbours' counts and shares take in part of that weight.", "These states are calculated without spin–orbit coupling, which would split Au 5d, Se 4p and Tl 6p."], "structure": {"cell": {"a": 6.47, "b": 8.98, "c": 5.636}, "sites": [["Tl", "4a", 0, 0, 0], ["Au", "4c", 0.25, 0.25, 0.25], ["Se", "4e", 0, 0.25, 0.5761]], "relaxed_in": "r²SCAN+rVV10", "starting_structure": "a calculated one from the Alexandria database"}, "values": {"filled_shells": {"Tl 6s": {"electrons_per_atom": 1.9, "centre_eV": -5.08, "lower_mark_eV": -7.0, "upper_mark_eV": -1.0}, "Tl 6p": {"electrons_per_atom": 1.2, "centre_eV": null, "lower_mark_eV": null, "upper_mark_eV": -1.1}, "Au 5d": {"electrons_per_atom": 9.5, "centre_eV": -4.2, "lower_mark_eV": -5.6, "upper_mark_eV": -2.5}, "Se 4p": {"electrons_per_atom": 4.5, "centre_eV": -2.63, "lower_mark_eV": -6.0, "upper_mark_eV": -0.7}}, "states_at_the_fermi_level_per_eV_per_atom": 0.031, "mean_states_per_eV_per_atom_in_ranges_from_the_fermi_level": {"−1.5 to 0 eV": 0.53, "−0.3 to 0 eV": 0.097, "0 to 0.3 eV": 0.019, "0 to 1.5 eV": 0.11}, "shares_at_the_fermi_level_percent": {"Se 4p": 65, "Tl 6p": 15, "Au 5d": 12, "Tl 6s": 6, "the rest": 3}, "states_at_the_fermi_level_per_eV_per_atom_of_its_element": {"Tl 6s": 0.005, "Tl 6p": 0.014, "Au 5d": 0.011, "Se 4p": 0.061}}, "ground_state": {"method": "r²SCAN+rVV10", "program": "our DFT code", "energy_above_hull_meV_per_atom": 17, "magnetic_order": "none"}, "notes_on_the_results": {"notes": ["Part of Tl 6p lies far down, among the s bands, which pull its lower mark down to −10.0 eV, and can pull its centre too, which comes out at −3.61 eV, so neither is given as a value.", "Within 1.5 eV of the Fermi level the density of states, per eV and atom and averaged over about 0.1 eV, is highest (1.03) at the lower end of that range. Within 1.5 eV of the Fermi level it is lowest (0.016) at +0.15 eV."]}, "run_times": {"this_property": ["Our DFT code, r²SCAN+rVV10 single point with density of states (6 atoms, 9×9×9 k-mesh, 16×16×16 k-mesh for the density of states): 51 s on 16 vCPUs (Intel Xeon)."]}}